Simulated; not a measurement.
{"formula": "Lu5Ge3", "space_group": "P6_3/mcm", "property": "orbital make-up of the electronic states", "method": {"name": "r²SCAN, with Löwdin's projections of the states", "program": "our DFT code", "known_error": "In our tests on 61 crystals, our DFT code and VASP agreed within 0.05 eV on a centre and 1 point on a share nine times in ten, but another choice of orbitals often changes a share by 10 to 60% of itself, and typically moves a centre by 0.1 eV, or by 0.3 for an early metal's d and 0.7 for a metal's p."}, "notes": ["Our DFT code projects the states on free atoms' orbitals, made orthogonal by Löwdin's method, and our own script averages over energy, so counts and shares are approximate.", "A shell's centre is the mean energy of the middle 80% of its filled states, over all its element's atoms, and its marks are the means around their 10% and 90% points. Its count includes its share of the bonds, so a formally empty shell has one too.", "Energies are from the Fermi level, and states are counted down to −12 eV, or −17 for Lu 5d, Ge 4s and Ge 4p. A shell may have gaps between its marks, so its centre is a mean and needn't be a level. Weight in a distant band can pull a mark far out, and the centre too.", "Densities of states are of both spins, and are converged to about 5%, except beside narrow peaks and in dips. Those at the Fermi level are averaged over about 0.1 eV, so beside a steep edge they take in its tail.", "The rest of the states lies in shells that aren't named, such as most elements' outer s, or in no orbital, as between the atoms. Most metals' empty p shells aren't projected on, so their neighbours' counts and shares take in part of that weight.", "The d shell of Lu is wide enough to take in part of the neighbours' states, so its weight in the filled states and at the Fermi level can be too high.", "r²SCAN puts Lu's filled 4f levels too high, so their centre is too shallow.", "These states are calculated without spin–orbit coupling, which would split Lu 4f."], "values": {"filled_shells": {"Lu 5d": {"electrons_per_atom": 2.1, "centre_eV": -2.38, "lower_mark_eV": -7.4, "upper_mark_eV": -0.4}, "Lu 4f": {"electrons_per_atom": 14.0, "centre_eV": -5.11, "lower_mark_eV": -5.2, "upper_mark_eV": -5.1}, "Ge 4s": {"electrons_per_atom": 1.3, "centre_eV": -8.79, "lower_mark_eV": -9.7, "upper_mark_eV": -6.4}, "Ge 4p": {"electrons_per_atom": 3.2, "centre_eV": -2.54, "lower_mark_eV": -4.5, "upper_mark_eV": -1.2}}, "states_at_the_fermi_level_per_eV_per_atom": 0.43, "mean_states_per_eV_per_atom_in_ranges_from_the_fermi_level": {"−1.5 to 0 eV": 0.56, "−0.3 to 0 eV": 0.37, "0 to 0.3 eV": 0.45, "0 to 1.5 eV": 0.64}, "shares_at_the_fermi_level_percent": {"Lu 5d": 87, "Ge 4p": 6, "Ge 4s": 1, "the rest": 7}, "states_at_the_fermi_level_per_eV_per_atom_of_its_element": {"Lu 5d": 0.6, "Lu 4f": 0.002, "Ge 4s": 0.007, "Ge 4p": 0.069}}, "structure": {"cell": {"a": 8.242, "c": 6.189}, "sites": [["Lu", "4d", "1/3", "2/3", 0], ["Lu", "6g", 0.2412, 0, 0.25], ["Ge", "6g", 0.6065, 0, 0.25]], "relaxed_in": "r²SCAN", "starting_structure": "a calculated one from the Materials Project"}, "ground_state": {"method": "r²SCAN", "program": "our DFT code", "energy_above_hull_meV_per_atom": 0, "magnetic_order": "none"}, "notes_on_the_results": {"notes": ["Within 1.5 eV of the Fermi level the density of states, per eV and atom and averaged over about 0.1 eV, is highest (1.17) at −1.40 eV. It stays above half of that from −1.63 to −1.12 eV, which reaches beyond those 1.5 eV. Within 1.5 eV of the Fermi level it is lowest (0.19) at −0.95 eV."]}, "run_times": {"this_property": ["Our DFT code, r²SCAN single point with density of states (16 atoms, 150 k-points, 891-point k-mesh for the density of states): 49 s on 16 vCPUs (AMD EPYC)."]}}